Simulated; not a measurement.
{"formula": "Ba9Ca3La4Fe8O30", "space_group": "P1", "property": "magnetic ground state among collinear orders", "method": {"name": "r²SCAN+U (U = 2.5 eV on Fe)", "program": "dft", "known_error": "On oxides and halides with a U in our tests, it told rightly whether a magnet has a net moment or is an antiferromagnet in 158 of 184, missed measured ordered moments by 0.3 μB on average, and gave an order to 10 of 11 that really have none. Its competing phases and elements may have used any of our builds. Put on one zero, their energies agreed within 0.13 meV per atom in nine of ten, but about one magnetic run in fifty ended in another state."}, "notes": ["The moments are spins alone, and a site's is that within a sphere whose radius is about 0.4 of its atom's shortest bond.", "A label such as Fe1 counts that element's sites, in the structure's order.", "In our tests on oxides, the gap in r²SCAN with a U missed measured ones by 0.5 eV on average, and was about as often too wide as too narrow."], "caution": "Some of these results are doubtful; see the notes after them.", "structure": {"cell": {"a": 6.98, "b": 11.68, "c": 11.692, "alpha": 119.92, "beta": 90.1, "gamma": 89.92}, "sites": [["Ba", "1a", 0, 0, 0], ["Ba", "1a", 0.001, 0.5261, 0.5285], ["Ba", "1a", 0.3073, 0.845, 0.6868], ["Ba", "1a", 0.4798, 0.8412, 0.1767], ["Ba", "1a", 0.4815, 0.3434, 0.6849], ["Ba", "1a", 0.4835, 0.3402, 0.1737], ["Ba", "1a", 0.7995, 0.5031, 0.0075], ["Ba", "1a", 0.817, 0.1766, 0.3469], ["Ba", "1a", 0.9962, 0.0063, 0.524], ["Ca", "1a", 0.1677, 0.6554, 0.8689], ["Ca", "1a", 0.3134, 0.1764, 0.3479], ["Ca", "1a", 0.6604, 0.1353, 0.8276], ["La", "1a", 0.1553, 0.2203, 0.8696], ["La", "1a", 0.1546, 0.6538, 0.3022], ["La", "1a", 0.6572, 0.6977, 0.8265], ["La", "1a", 0.655, 0.6983, 0.3921], ["Fe", "1a", 0.3451, 0.5109, 0.0103], ["Fe", "1a", 0.4817, 0.5277, 0.5247], ["Fe", "1a", 0.4856, 0.0011, 0.5274], ["Fe", "1a", 0.4865, 0.9999, 0.9927], ["Fe", "1a", 0.8463, 0.8478, 0.6853], ["Fe", "1a", 0.986, 0.3491, 0.172], ["Fe", "1a", 0.9885, 0.353, 0.6994], ["Fe", "1a", 0.9889, 0.8248, 0.1696], ["O", "1a", -0.0017, 0.0073, 0.7634], ["O", "1a", 0.108, 0.2674, 0.2534], ["O", "1a", 0.1071, 0.2693, 0.5347], ["O", "1a", 0.1105, 0.9882, 0.2537], ["O", "1a", 0.1573, 0.4252, 0.1003], ["O", "1a", 0.1586, 0.4301, 0.8467], ["O", "1a", 0.1588, 0.678, 0.0951], ["O", "1a", 0.3408, 0.1099, 0.6758], ["O", "1a", 0.3436, 0.1093, 0.9513], ["O", "1a", 0.3459, 0.5741, 0.6787], ["O", "1a", 0.3483, 0.5731, 0.4134], ["O", "1a", 0.3509, 0.845, 0.4152], ["O", "1a", 0.3504, 0.8451, 0.9477], ["O", "1a", 0.4854, 0.343, 0.9303], ["O", "1a", 0.487, 0.5938, 0.1811], ["O", "1a", 0.4952, 0.593, 0.9317], ["O", "1a", 0.5517, 0.0879, 0.1694], ["O", "1a", 0.5574, 0.0861, 0.4372], ["O", "1a", 0.5501, 0.3522, 0.4355], ["O", "1a", 0.6635, 0.6698, 0.5936], ["O", "1a", 0.665, 0.9302, 0.8497], ["O", "1a", 0.6657, 0.9298, 0.5978], ["O", "1a", 0.8366, 0.4974, 0.7303], ["O", "1a", 0.8352, 0.7969, 0.0277], ["O", "1a", 0.846, 0.2373, 0.0208], ["O", "1a", 0.8485, 0.5024, 0.2876], ["O", "1a", 0.8519, 0.239, 0.7394], ["O", "1a", 0.8538, 0.7873, 0.2868], ["O", "1a", 0.9876, 0.7592, 0.7656], ["O", "1a", 0.9898, 0.7599, 0.5153]], "relaxed_in": "r²SCAN+U (U = 2.5 eV on Fe)", "starting_structure": "a calculated one from the Materials Project"}, "values": {"magnetic_order": "ferrimagnetic", "kind_of_order_is_decided_in_this_method": false, "net_moment_μB_per_formula_unit": 20.0, "magnetisation_T": 0.28, "site_moments_μB": {"Fe1": -3.85, "Fe2": 3.65, "Fe3": 3.65, "Fe4": 3.65, "Fe5": -3.85, "Fe6": 3.66, "Fe7": 3.67, "Fe8": 3.67, "O1": -0.14, "O2": 0.2, "O3": 0.19, "O4": 0.2, "O5": 0.11, "O6": 0.09, "O7": 0.11, "O8": 0.18, "O9": 0.17, "O10": 0.19, "O11": 0.17, "O12": 0.17, "O13": 0.19, "O14": -0.14, "O15": -0.11, "O16": -0.14, "O17": 0.19, "O18": 0.2, "O19": 0.2, "O20": 0.1, "O21": 0.08, "O22": 0.09, "O23": 0.17, "O24": 0.18, "O25": 0.2, "O26": 0.17, "O27": 0.19, "O28": 0.17, "O29": -0.14, "O30": -0.11}, "list_of_orders": [{"order": "spins opposed in all of the Fe4–Fe5 pairs at 4.04 Å, all of the Fe1–Fe7 pairs at 4.05 Å, all of the Fe3–Fe5 pairs at 4.06 Å, all of the Fe2–Fe7 pairs at 4.95 Å, none of the Fe4–Fe6 pairs at 4.97 Å and none of the Fe2–Fe6 pairs at 4.98 Å", "energy_meV_per_magnetic_atom": -61}, {"order": "the ground state's order (spins opposed in all of the Fe4–Fe5 pairs at 4.04 Å, all of the Fe1–Fe7 pairs at 4.05 Å, all of the Fe3–Fe5 pairs at 4.06 Å, none of the Fe2–Fe7 pairs at 4.95 Å, none of the Fe4–Fe6 pairs at 4.97 Å and none of the Fe2–Fe6 pairs at 4.98 Å)", "energy_meV_per_magnetic_atom": -61}, {"order": "spins opposed in all of the Fe4–Fe5 pairs at 4.04 Å, all of the Fe1–Fe7 pairs at 4.05 Å, all of the Fe3–Fe5 pairs at 4.06 Å, none of the Fe2–Fe7 pairs at 4.95 Å, all of the Fe4–Fe6 pairs at 4.97 Å and none of the Fe2–Fe6 pairs at 4.98 Å", "energy_meV_per_magnetic_atom": -61}, {"order": "parallel spins", "energy_meV_per_magnetic_atom": 0}]}, "ground_state": {"method": "r²SCAN+U", "program": "dft", "energy_above_hull_meV_per_atom": 0}, "notes_on_the_results": {"notes": ["By their coarse meshes of k-points, the list's energies can be several meV off.", "The magnetic order is undecided, since the lowest states are too close to rank with confidence. One of them has opposed spins and no net moment, and the values are for another. Spins are opposed in all of the Fe4–Fe5 pairs at 4.00 Å and in all of the Fe1–Fe7 pairs at 4.01 Å. The pairs that O bridges at over 140° are Fe–O–Fe at 4.00 to 4.13 Å (174 to 179°), all opposed.", "This is the lowest state found from 49 collinear starts. The list's distances and energies, per Fe, are from rougher runs with fewer k-points, on the structure relaxed from parallel spins. With the two compared states relaxed and with the full k-points, this state lies 64 meV per Fe below parallel spins. The gap depends on the order: in r²SCAN+U and on the same k-points, another state, with opposed spins and no net moment, has a gap that is 0.05 eV wider. The list leaves out further states, from −61 up."]}}